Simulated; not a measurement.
{"formula": "ZnInRhO4", "space_group": "Imma", "property": "relaxed structure and formation energy", "method": {"name": "r²SCAN", "program": "dft", "known_error": "On oxides and halides in our tests, it missed measured formation enthalpies by 0.07 eV per atom and volumes by 1% on average. Its competing phases and elements may have used any of our builds. Put on one zero, their energies agreed within 0.13 meV per atom in nine of ten, but about one magnetic run in fifty ended in another state."}, "notes": ["A learned potential took the relaxation's first steps, and DFT finished it. No distortion of lower symmetry was looked for, except any that an order of spins or orbitals brings, so the crystal may be unstable against one.", "The hull is built from a list of measured and predicted phases of these elements, in the same method. Most of those were relaxed by a learned potential and then loosely by DFT, which in a few left the potential's cell as it was.", "In our tests the cohesive energies of 22 transition metals missed by 0.4 eV per atom on average, and a compound carries its elements' errors in proportion.", "A label such as O1 counts that element's sites, in the structure's order.", "Our list of phases has no other structure of this formula, so none was compared.", "The gap of an oxide of Zn, Cd, In or tetravalent Sn in r²SCAN is often half the real one."], "structure": {"cell": {"a": 6.138, "b": 6.215, "c": 8.686}, "sites": [["Zn", "4e", 0, 0.25, 0.6192], ["In", "4a", 0, 0, 0], ["Rh", "4c", 0.25, 0.25, 0.25], ["O", "8h", 0, 0.0243, 0.2501], ["O", "8i", 0.2402, 0.25, 0.0122]], "relaxed_in": "r²SCAN", "before_relaxation": {"source": "a calculated one from the Alexandria database", "space_group": "Imma", "cell": {"a": 6.245, "b": 6.293, "c": 8.817}, "sites": [["Zn", "4e", 0, 0.25, 0.6179], ["In", "4a", 0, 0, 0], ["Rh", "4c", 0.25, 0.25, 0.25], ["O", "8h", 0, 0.0256, 0.2497], ["O", "8i", 0.2397, 0.25, 0.0127]]}}, "values": {"formation_energy_eV_per_atom": -1.438, "energy_above_hull_meV_per_atom": 30, "cohesive_energy_eV_per_atom": 4.39, "band_gap_eV": 1.11, "gap_is_direct": true, "least_direct_gap_eV": 1.11, "density_g_per_cm3": 6.96, "volume_Å3_per_atom": 11.84, "magnetic_order": "none", "dimensions_of_bonding": 3, "is_polar": false, "nearest_neighbours_Å": {"Zn–O": 1.96, "Rh–O": 2.07, "In–O": 2.14}, "neighbours": {"Zn": "4 O (2 at 1.96 and 2 at 2.05 Å) [ZnO₄ tetrahedron]", "In": "6 O (4 at 2.14 and 2 at 2.18 Å) [InO₆ octahedron, angles 84 to 96°]", "Rh": "6 O (2 at 2.07 and 4 at 2.08 Å) [RhO₆ octahedron, angles 85 to 95°]", "O1": "1 Zn at 2.05 Å, 2 Rh at 2.08 Å and 1 In at 2.18 Å", "O2": "1 Zn at 1.96 Å, 1 Rh at 2.07 Å and 2 In at 2.14 Å"}, "shortest_distances_of_other_pairs_Å": {"Rh–Rh": 3.07, "In–Rh": 3.08, "In–In": 3.11, "Zn–Rh": 3.55, "Zn–In": 3.59, "Zn–Zn": 3.73}, "lowest_mixture_of_other_formulas": [{"formula": "ZnRh2O4", "space_group": "Fd-3m", "share_of_atoms": 0.5, "formation_energy_eV_per_atom": -1.145, "structure_is_from": "the Materials Project"}, {"formula": "In2O3", "space_group": "Ia-3", "share_of_atoms": 0.357, "formation_energy_eV_per_atom": -1.851, "structure_is_from": "the Materials Project"}, {"formula": "ZnO", "space_group": "P6_3mc", "share_of_atoms": 0.143, "formation_energy_eV_per_atom": -1.636, "structure_is_from": "the Materials Project"}], "energy_above_that_mixture_meV_per_atom": 30}, "notes_on_the_results": {"notes": ["Through its 4 O, Zn shares corners with 6 In and 6 Rh. Through its 6 O, In shares edges with 2 In and 4 Rh, and corners with 6 Zn. Through its 6 O, Rh shares edges with 4 In and 2 Rh, and corners with 6 Zn.", "The formation energy is relative to hcp Zn, tetragonal In, fcc Rh and O₂ molecules.", "No moments survive from a start with parallel spins.", "The band gap is direct, at the zone-boundary point k = (0, 0, 1). Here k is in the reciprocal axes of the conventional cell."]}, "run_times": {"relaxation_and_ground_state": ["The learned potential PET-MAD, first guess at the structure, which DFT may not use (14 atoms): 15 s on 4 vCPUs (AMD EPYC).", "r²SCAN single point, 2 runs (14 atoms): 11 s (4×4×4 k-mesh, spin-polarised) and 14 s (6×6×6 k-mesh) on 4 vCPUs (AMD EPYC).", "r²SCAN relaxation (14 atoms, 4×4×4 k-mesh, 5 steps): 14 s on 4 vCPUs (AMD EPYC).", "r²SCAN single point with band energies, 2 runs (14 atoms, 4×4×4 k-mesh): 7 s (bands at 4 k-points) and 19 s (bands at 76 k-points) on 4 vCPUs (AMD EPYC).", "Together these used 5.3 vCPU-minutes."]}}